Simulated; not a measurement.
{"formula": "AuV2O6", "space_group": "P-1", "property": "Mössbauer parameters", "of": {"nucleus": "197Au"}, "method": {"name": "r²SCAN", "program": "dft", "known_error": "Those of linear gold(I) were 11 to 38% too small, and those of square-planar gold(III) up to 1.9 mm/s off, most of all where the measured one is near zero. These runs use the DFT code's usual PAW data, as the ground state did."}, "notes": ["Those differ slightly, which adds to the error of any difference between the runs, and can by itself fail a check.", "The hyperfine field rests on the calculated magnetic order, leaves out its orbital and dipolar parts, which can be as large, and isn't given as a value. It has hardly been tested at this nucleus, and may be several times off.", "Spin–orbit coupling is left out, which can move the gradients at and beside Au. In our tests it moved some heavy elements' by next to nothing, and Bi's in Bi₂Se₃ by over half.", "The gradients are those of the magnetic state, whose order, uneven filling of the orbitals or slight distortion can give a site a gradient or an asymmetry that the structure's symmetry forbids.", "The line was fitted to shifts from −1.47 to +2.45 mm/s, so one outside that range may be further off.", "The remaining notes are on the crystal's structure and ground state.", "r²SCAN+U can choose the wrong magnetic order, or give one to a crystal that really has none."], "caution": "The crystal's structure or ground state is in some doubt; see the notes after the results.", "values": {"sites": {"Au": {"isomer_shift_mm_per_s": null, "quadrupole_splitting_mm_per_s": 0.93, "Vzz_1e21_V_per_m2": 8.33, "asymmetry": 0.57, "Vzz_axis": "at 85° to its shortest bond (to O)", "contact_hyperfine_field_T": null}}}, "structure": {"cell": {"a": 3.641, "b": 5.15, "c": 6.761, "alpha": 79.6, "beta": 87.22, "gamma": 79.11}, "sites": [["Au", "1a", 0, 0, 0], ["V", "2i", 0.2207, 0.5481, 0.6759], ["O", "2i", 0.1342, 0.8537, 0.7367], ["O", "2i", 0.2632, 0.3219, 0.8875], ["O", "2i", 0.2635, 0.4851, 0.3954]], "relaxed_in": "r²SCAN+U (U = 1 eV on V)", "starting_structure": "a guess, made by putting other elements into another crystal's structure, and relaxing or resizing it with learned potentials"}, "ground_state": {"method": "r²SCAN+U", "program": "dft", "energy_above_hull_meV_per_atom": 51, "magnetic_order": "antiferromagnetic"}, "notes_on_the_results": {"notes": ["The parameters are for atoms at rest. Velocities are for the γ ray of 77.3 keV. They are calculated without the U, on the structure and in the magnetic order that r²SCAN+U gave. The splitting has the sign of eQVzz, for the ground level's tabulated quadrupole moment Q of +547 mb (Stone, IAEA, INDC(NDS)-0833, 2021).", "At Au the isomer shift comes out as −2.39 mm/s.", "At Au the calculation gives a contact hyperfine field of size 88.3 T.", "By Löwdin's projections in the DFT code, Au's d orbitals hold 9.16 electrons, and dxy + dx²−y² − (dxz + dyz)/2 − dz² is −0.54, with z along the axis of Vzz. These counts move charge from anions to cations, so they compare only between sites with like neighbours, and to about 0.03 electron. A positive imbalance makes Vzz more positive, but uneven p orbitals, which aren't counted, often outweigh it.", "The isomer shift is against a source in Pt, from the density at the nucleus by a straight line that is fitted to the measured shifts of 12 sites. It misses those by nearly a fifth of their range, so the shift isn't given as a value.", "The remaining notes are on the crystal's structure and ground state.", "The crystal has moments on Au, which has no U, and in our tests on such compounds the gap in r²SCAN+U was typically a third of HSE06's."]}, "run_times": {"this_property": ["r²SCAN single point with electric field gradients (18 atoms, 176 k-points, spin-polarised): 45 s on 16 vCPUs (Intel Xeon).", "r²SCAN single point, 2 runs (18 atoms, spin-polarised): 10 s (48 k-points) and 18 s (176 k-points) on 16 vCPUs (AMD EPYC).", "r²SCAN single point (18 atoms, 176 k-points, spin-polarised): 64 s on 16 vCPUs (AMD EPYC).", "Together these used 37 vCPU-minutes."]}}